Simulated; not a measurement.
{"series": "Crystals of M(C8H8F3)2Cl2 (C8H8F3 is FC(F)(F)CC[c-]1cccc1)", "what_changes": "the metal M, or the crystal's form", "about": "These values are gathered from the members' own records, and the series may have further members that aren't given here. A pair of members is compared in the methods that have both. The methods disagree on it if two put it in opposite orders, each by more than any stated margin, and it's otherwise too close to tell if one is within that margin. Signs are counted likewise. A percentage is null where the mean size is within the margin. Agreement between methods doesn't show that they're right.", "quantities": [{"quantity": "the static energy of sublimation, in kJ/mol", "methods_and_checks": ["Plane-wave PAW DFT in VASP 6.6.1, at 520 eV, without spin–orbit coupling. rev-vdW-DF2 relaxed the crystal, with its cell and in its starting symmetry unless a mode at Γ proved clearly unstable, and the free molecule. r²SCAN-D4, r²SCAN+rVV10 and, in all but the dearest crystals, PBE0-D4 are single points on those structures. The compound is taken to stay this crystal and to evaporate whole: melting, other crystal forms, the loss of a ligand and decomposition weren't calculated, so a value doesn't show that it can be sublimed. In a check against measurements, rev-vdW-DF2 met our marks for enthalpies and temperatures, but missed our mark for changes between like compounds. They're mostly halides, carbonyls, cyclopentadienyls and β-diketonates, with no amide or alkoxide. Some vibrations, single points and gases' shapes were redone after its first scores. On 69 measured crystals the enthalpy's mean error was 13% in rev-vdW-DF2, 13% in r²SCAN-D4, 19% in r²SCAN+rVV10 and 11% in PBE0-D4, with biases of +8%, +3%, +17% and +3%. Part of that is the measurements', as two of one compound differ by 13% on average, in the 39 that have several. In rev-vdW-DF2 the change between 92 like pairs was off by 14 kJ/mol (81% of its mean size), with the right sign in 40 of the 53 changes of 10 kJ/mol or more. On 29, the kelvins at which a measured pressure is reached were off by 8%, 12%, 8% and 12%, in that order of methods, and the pressures by a mean 1.0, 1.6, 1.0 and 1.7 powers of ten. For the 16 metal-organics, hypothetical packings included, log10 of the calculated pressure over the measured one averaged +1.2, +1.9, +0.1 and +2.4, and 9 M(acac)3's entropies of sublimation were 12 to 20% too high, which r²SCAN+rVV10's high enthalpies offset. Hypothetical packings were off by 24% in 25 enthalpies and 15% in 6 temperatures, in rev-vdW-DF2. The worst temperature, ZrBr4's, was off by -44%."], "members": [{"member": "Zr(C8H8F3)2Cl2 in C2/c, COD 4073557", "rev-vdW-DF2": 158.2, "r²SCAN-D4": 141.3, "r²SCAN+rVV10": 169.1, "PBE0-D4": 135.7}, {"member": "Hf(C8H8F3)2Cl2 in C2/c, hypothetical, packed as its analogue in COD 4073557", "rev-vdW-DF2": 157.5, "r²SCAN-D4": 140.2, "r²SCAN+rVV10": 168.3, "PBE0-D4": 134.8}], "agreement": {"margin": 2.0, "all methods": {"on_each_member's_sign": {"agree": 2, "disagree": 0}, "on_each_pair's_order": {"agree": 0, "disagree": 0, "too_close_to_tell": 1}}, "r²SCAN-D4 against rev-vdW-DF2": {"on_each_member's_sign": {"agree": 2, "disagree": 0}, "on_each_pair's_order": {"agree": 0, "disagree": 0, "too_close_to_tell": 1}, "mean_difference": -17.1, "mean_absolute_difference_as_percent_of_the_mean_size": 10.8, "mean_absolute_difference_in_changes_between_members_as_percent_of_their_mean_size": null}, "r²SCAN+rVV10 against rev-vdW-DF2": {"on_each_member's_sign": {"agree": 2, "disagree": 0}, "on_each_pair's_order": {"agree": 0, "disagree": 0, "too_close_to_tell": 1}, "mean_difference": 10.9, "mean_absolute_difference_as_percent_of_the_mean_size": 6.9, "mean_absolute_difference_in_changes_between_members_as_percent_of_their_mean_size": null}, "PBE0-D4 against rev-vdW-DF2": {"on_each_member's_sign": {"agree": 2, "disagree": 0}, "on_each_pair's_order": {"agree": 0, "disagree": 0, "too_close_to_tell": 1}, "mean_difference": -22.6, "mean_absolute_difference_as_percent_of_the_mean_size": 14.3, "mean_absolute_difference_in_changes_between_members_as_percent_of_their_mean_size": null}}}]}